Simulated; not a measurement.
{"material": "LaCu₂ on InAs(001)", "family": "metallic compounds on III–V and II–VI semiconductors", "design": {"semiconductor": "InAs", "face": "(001)", "contact": "LaCu2"}, "name": "LaCu₂ on InAs(001)", "semiconductor": "InAs", "semiconductor_face": "(001)", "contact": "LaCu2", "contact_structure": "relaxed from COD 1524225", "contact_space_group": "P6/mmm", "spin": "none, so any magnetic order is left out", "terminating_element": null, "segregated_element": null, "method": "Periodic cells of alternating semiconductor and contact, each with two interfaces and its own orientation of the contact, which takes the strain. The learned potential PET-MAD chose each cell's endings and arrangement. Our DFT code then relaxed all but the semiconductor's middle in r²SCAN (PAW, 480 eV). A barrier joins r²SCAN's Fermi level to the bulk's HSE06 band edges through the electrostatic potential in that middle, with spin–orbit coupling in the valence edge. It and the interface energy are means of the cell's two interfaces. The interface energy is against the bulk semiconductor and the strained contact, whose strain energy is the learned potential's, at the chemical potentials given, which are in the middle of any range that is left free, and against the pure element for any added atoms. That with no reservoir has each cell at the potentials that favour it least, of those that the two crystals allow. A relaxation has settled once its forces are under 0.12 eV/Å and the next step promises under 0.03 eV, or once they are under 0.35 eV/Å and two steps have gained under 0.03 eV.", "check_against_measurements": {"summary": "This method failed its comparison with measurements on such contacts. Against 47 published barriers of cleanly laid contacts on III–V crystals, nearly all pure metals and two on an antimony-covered face, it was 0.30 eV off (root mean square), and 0.19 eV too low on average. The difference between two contacts on one crystal was 0.22 eV off, which is worse than the 0.17 eV of predicting none, though the difference between two semiconductors under one metal did beat that. These compounds, the ordered alloys and interface energies are unchecked. So these values are this method's, and aren't known to be a real contact's.", "properties": {}}, "notes": ["arsenic's chemical potential is against its layers as r²SCAN relaxed them, which lie much further apart than in grey arsenic", "every interface is clean and at 0 K; the search lets the outer 3 to 4 Å of each crystal mix, which for a reactive metal can take up most or all of the contact, as that may be only 11 Å thick", "the search is short and can miss the lowest arrangement, and the barriers have no image lowering or band bending", "the k-mesh is shifted to leave out the zone's centre, so states at a band's very edge aren't sampled; a negative barrier means that the Fermi level lies in the band, and its size is rough", "VASP supplied the band edges' small steps from the k-mesh to the true extrema, and the spin–orbit shift"], "caution": "Some of these results are doubtful; see the notes after them.", "electron_barrier_eV": -0.67, "hole_barrier_eV": 0.92, "hse06_band_gap_eV": 0.25, "interface_energy_J_per_m2": -1.17, "interface_energy_with_no_reservoir_J_per_m2": -0.85, "values_are": "means over the cells", "cells_without_a_result": 0, "barrier_standard_error_eV": 0.37, "barrier_standard_error_is": "from the difference between a cell's two interfaces", "chemical_potentials_against_the_elements_eV": {"In": -0.39, "As": -0.39, "La": -0.3, "Cu": -0.15}, "cells": [{"contact_face": "(10-12)", "contact_strains_percent": [2.9, 0.4], "area_angstrom2": 74.6, "formula": "As36Cu28In32La19", "electron_barrier_eV": -0.67, "hole_barrier_eV": 0.92, "interface_energy_J_per_m2": -1.17, "rough_electron_barriers_at_the_semiconductors_upper_and_lower_faces_from_the_field_in_its_middle_eV": [-0.31, -1.04], "k_mesh": [4, 4, 1], "largest_force_eV_per_angstrom": 0.068, "relaxation_settled": true, "thickest_mixed_layer_angstrom": 3.3, "contact_atoms": 47, "contact_atoms_over_3.6_angstrom_from_the_semiconductors": 22, "structure_from_the_learned_potential": {"lattice_angstrom": [[8.638, 0.0, 0.0], [0.0, 8.638, 0.0], [3.648, 1.947, 39.304]], "species": ["Cu", "Cu", "Cu", "Cu", "La", "La", "Cu", "Cu", "Cu", "Cu", "La", "La", "As", "As", "As", "As", "La", "La", "In", "In", "In", "In", "As", "As", "As", "As", "In", "In", "In", "In", "As", "As", "As", "As", "In", "In", "In", "In", "As", "As", "As", "As", "In", "In", "In", "In", "As", "As", "As", "As", "In", "In", "In", "In", "As", "As", "As", "As", "In", "In", "In", "In", "As", "As", "As", "As", "In", "In", "In", "In", "As", "As", "As", "As", "In", "In", "In", "La", "As", "In", "As", "As", "Cu", "La", "La", "Cu", "Cu", "Cu", "As", "La", "La", "Cu", "Cu", "Cu", "Cu", "La", "La", "Cu", "Cu", "Cu", "Cu", "La", "La", "Cu", "Cu", "Cu", "Cu", "La", "La", "Cu", "Cu", "Cu", "Cu", "La", "La"], "cartesian_positions_angstrom": [[2.018, 4.302, -17.456], [2.01, 8.619, -17.467], [0.862, 2.144, -16.934], [0.856, 6.462, -16.948], [4.052, 2.132, -16.337], [4.048, 6.458, -16.335], [7.19, 6.454, -16.113], [7.194, 2.138, -16.102], [6.022, 8.612, -15.335], [6.02, 4.294, -15.342], [0.372, 8.617, -14.661], [0.37, 4.304, -14.661], [6.263, 6.453, -13.861], [6.261, 2.135, -13.857], [2.434, 2.14, -13.782], [2.436, 6.459, -13.778], [4.329, 4.297, -12.584], [4.328, 8.617, -12.582], [1.409, 2.144, -11.366], [1.409, 6.463, -11.363], [7.262, 6.464, -11.391], [7.262, 2.146, -11.388], [6.42, 4.307, -10.046], [6.42, 8.625, -10.046], [2.218, 4.305, -10.012], [2.218, 8.625, -10.012], [8.63, 8.632, -8.42], [8.63, 4.313, -8.42], [4.327, 4.319, -8.373], [4.327, -0.0, -8.373], [4.322, 6.477, -6.89], [4.323, 2.158, -6.89], [-0.002, 6.472, -6.92], [-0.002, 2.153, -6.92], [6.478, 2.16, -5.344], [6.478, 6.478, -5.344], [2.16, 2.16, -5.344], [2.16, 6.478, -5.344], [6.478, 4.319, -3.818], [6.478, 0.0, -3.818], [2.16, 4.319, -3.818], [2.16, 0.0, -3.818], [0.0, 0.0, -2.29], [0.0, 4.319, -2.29], [4.319, 0.0, -2.29], [4.319, 4.319, -2.29], [0.0, 2.16, -0.764], [0.0, 6.478, -0.764], [4.319, 2.16, -0.764], [4.319, 6.478, -0.764], [2.16, 6.478, 0.764], [2.16, 2.16, 0.764], [6.478, 6.478, 0.764], [6.478, 2.16, 0.764], [2.16, 0.0, 2.29], [2.16, 4.319, 2.29], [6.478, 0.0, 2.29], [6.478, 4.319, 2.29], [4.319, 4.319, 3.818], [4.319, 0.0, 3.818], [0.0, 4.319, 3.818], [0.0, 0.0, 3.818], [4.319, 6.478, 5.344], [4.319, 2.16, 5.344], [0.0, 6.478, 5.344], [0.0, 2.16, 5.344], [6.482, 2.144, 6.777], [6.475, 6.572, 6.769], [2.163, 2.265, 6.946], [2.164, 6.375, 6.954], [6.351, 4.36, 8.123], [6.65, 0.033, 8.394], [2.406, 8.639, 8.433], [1.799, 4.3, 8.69], [4.237, 4.412, 9.67], [0.217, 8.474, 9.839], [4.599, 0.1, 10.025], [7.555, 4.046, 10.676], [4.797, 2.397, 11.578], [5.407, 6.473, 11.599], [0.578, 6.367, 11.762], [0.343, 1.737, 11.841], [7.723, 8.217, 12.344], [2.371, 4.08, 12.569], [2.495, 8.487, 12.665], [5.516, 4.184, 13.258], [5.571, 8.392, 13.529], [4.366, 1.94, 13.968], [4.202, 6.213, 14.071], [7.399, 1.975, 14.394], [7.477, 6.173, 14.444], [2.062, 1.95, 14.993], [1.967, 6.25, 15.019], [0.915, 4.082, 15.564], [0.89, 8.421, 15.52], [4.072, 8.453, 16.248], [4.085, 4.038, 16.225], [7.304, 4.079, 16.749], [7.267, 8.412, 16.647], [6.169, 6.25, 17.328], [6.162, 1.927, 17.318], [0.647, 1.907, 17.834], [0.653, 6.262, 17.832], [3.895, 6.242, 18.386], [3.908, 1.931, 18.452], [2.714, 8.403, 18.945], [2.694, 4.09, 18.912], [5.954, 4.092, 19.562], [5.97, 8.399, 19.549], [0.466, 8.408, 20.125], [0.451, 4.088, 20.099], [7.939, 1.928, 20.706], [7.949, 6.248, 20.72], [2.537, 6.236, 21.091], [2.522, 1.933, 21.099]]}, "structure_relaxed_in_r2scan": {"lattice_angstrom": [[8.638, 0.0, 0.0], [0.0, 8.638, 0.0], [3.584, 1.953, 39.366]], "species": ["Cu", "Cu", "Cu", "Cu", "La", "La", "Cu", "Cu", "Cu", "Cu", "La", "La", "As", "As", "As", "As", "La", "La", "In", "In", "In", "In", "As", "As", "As", "As", "In", "In", "In", "In", "As", "As", "As", "As", "In", "In", "In", "In", "As", "As", "As", "As", "In", "In", "In", "In", "As", "As", "As", "As", "In", "In", "In", "In", "As", "As", "As", "As", "In", "In", "In", "In", "As", "As", "As", "As", "In", "In", "In", "In", "As", "As", "As", "As", "In", "In", "In", "La", "As", "In", "As", "As", "Cu", "La", "La", "Cu", "Cu", "Cu", "As", "La", "La", "Cu", "Cu", "Cu", "Cu", "La", "La", "Cu", "Cu", "Cu", "Cu", "La", "La", "Cu", "Cu", "Cu", "Cu", "La", "La", "Cu", "Cu", "Cu", "Cu", "La", "La"], "cartesian_positions_angstrom": [[2.048, 4.296, -17.5], [2.05, 8.615, -17.504], [0.888, 2.135, -16.94], [0.877, 6.458, -16.972], [4.064, 2.138, -16.383], [4.06, 6.459, -16.381], [7.209, 6.455, -16.132], [7.214, 2.137, -16.118], [5.966, 8.615, -15.363], [5.969, 4.298, -15.364], [0.318, 8.611, -14.613], [0.312, 4.301, -14.613], [6.301, 6.457, -13.879], [6.296, 2.137, -13.877], [2.403, 2.137, -13.778], [2.408, 6.458, -13.772], [4.34, 4.3, -12.713], [4.341, 8.619, -12.71], [1.416, 2.144, -11.352], [1.416, 6.461, -11.349], [7.253, 6.464, -11.4], [7.253, 2.146, -11.399], [6.411, 4.306, -10.023], [6.41, 8.625, -10.023], [2.228, 4.303, -9.98], [2.228, 8.623, -9.982], [8.627, 8.629, -8.449], [8.627, 4.31, -8.448], [4.333, 4.313, -8.359], [4.332, -0.005, -8.36], [4.32, 6.474, -6.85], [4.321, 2.155, -6.85], [-0.003, 6.471, -6.904], [-0.003, 2.152, -6.903], [6.478, 2.16, -5.344], [6.478, 6.478, -5.344], [2.16, 2.16, -5.344], [2.16, 6.478, -5.344], [6.478, 4.319, -3.818], [6.478, 0.0, -3.818], [2.16, 4.319, -3.818], [2.16, 0.0, -3.818], [0.0, 0.0, -2.29], [0.0, 4.319, -2.29], [4.319, 0.0, -2.29], [4.319, 4.319, -2.29], [0.0, 2.16, -0.764], [0.0, 6.478, -0.764], [4.319, 2.16, -0.764], [4.319, 6.478, -0.764], [2.16, 6.478, 0.764], [2.16, 2.16, 0.764], [6.478, 6.478, 0.764], [6.478, 2.16, 0.764], [2.16, 0.0, 2.29], [2.16, 4.319, 2.29], [6.478, 0.0, 2.29], [6.478, 4.319, 2.29], [4.319, 4.319, 3.818], [4.319, 0.0, 3.818], [0.0, 4.319, 3.818], [0.0, 0.0, 3.818], [4.319, 6.478, 5.344], [4.319, 2.16, 5.344], [0.0, 6.478, 5.344], [0.0, 2.16, 5.344], [6.483, 2.137, 6.799], [6.479, 6.557, 6.803], [2.158, 2.252, 6.971], [2.156, 6.372, 6.976], [6.363, 4.347, 8.137], [6.67, 0.024, 8.388], [2.425, 8.632, 8.396], [1.778, 4.297, 8.654], [4.225, 4.457, 9.68], [0.254, 8.475, 9.854], [4.619, 0.082, 10.036], [7.53, 3.992, 10.736], [4.782, 2.389, 11.542], [5.429, 6.447, 11.624], [0.571, 6.381, 11.777], [0.415, 1.747, 11.85], [7.786, 8.271, 12.372], [2.411, 4.115, 12.503], [2.55, 8.491, 12.648], [5.561, 4.165, 13.304], [5.633, 8.422, 13.522], [4.432, 1.956, 13.957], [4.19, 6.228, 14.072], [7.486, 1.97, 14.45], [7.477, 6.183, 14.49], [2.108, 1.969, 14.984], [1.946, 6.246, 14.986], [0.924, 4.092, 15.594], [0.887, 8.435, 15.545], [4.055, 8.455, 16.226], [4.106, 4.056, 16.222], [7.318, 4.078, 16.805], [7.279, 8.41, 16.712], [6.131, 6.252, 17.382], [6.126, 1.927, 17.366], [0.621, 1.921, 17.857], [0.614, 6.263, 17.824], [3.874, 6.242, 18.409], [3.885, 1.933, 18.448], [2.722, 8.398, 18.968], [2.683, 4.095, 18.914], [5.947, 4.093, 19.605], [5.974, 8.414, 19.59], [0.48, 8.408, 20.144], [0.458, 4.091, 20.115], [7.911, 1.931, 20.741], [7.905, 6.252, 20.721], [2.481, 6.242, 21.142], [2.494, 1.942, 21.143]]}}], "notes_on_the_results": {"notes": ["in cell 1 the two interfaces together are rich in the semiconductor's anions, as the search could choose among a face's endings and add atoms; a real contact with fewer to draw on could have another barrier", "at electron barriers under 0.11 eV the Fermi level is inside r²SCAN's own conduction band, whose electrons may hold the barrier up", "in its cell the two crystals have mixed, so the interface isn't abrupt: the barrier there is that of the mixed layer found, and not of the contact's own crystal and face, and the interface energy includes the heat of that reaction, as far as this thin cell and short search let it go", "the search could add or remove atoms at the chemical potentials given, as if from a reservoir, and the interface energy includes what that gained; had the two crystals been their only source, with pure elements left over, the same cells would give −0.85 J/m², or less if those elements reacted in turn"]}, "run_times": ["structure search with the learned potential PET-MAD (115 atoms): 542 s on 16 vCPUs (AMD EPYC).", "r²SCAN relaxation in our DFT code (115 atoms): 172 s on 16 vCPUs (Intel Xeon).", "r²SCAN single point in our DFT code (115 atoms): 1,278 s on 16 vCPUs (AMD EPYC)."]}